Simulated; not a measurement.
{"formula": "RbKNa2O2", "space_group": "P-3m1", "property": "band gap", "method": {"name": "HSE06, without phonons or spin–orbit coupling, but for the values that name the coupling", "program": "dft", "known_error": "In our tests on 150 semiconductors to which it gave 1 to 4 eV, HSE06 missed the measured gap by 0.3 eV on average, and was up to about 1 eV too narrow in ionic ones."}, "values": {"band_gap_eV": 3.25, "gap_type": "direct", "valence_top_at": "Γ", "conduction_bottom_at": "Γ", "least_direct_gap_eV": 3.25, "band_gap_with_spin_orbit_eV": 3.24}, "structure": {"cell": {"a": 3.954, "c": 7.868}, "sites": [["Rb", "1a", 0, 0, 0], ["K", "1b", 0, 0, 0.5], ["Na", "2d", "1/3", "2/3", 0.2711], ["O", "2d", "1/3", "2/3", 0.7335]], "relaxed_in": "r²SCAN", "starting_structure": "a calculated one from the Alexandria database"}, "ground_state": {"method": "r²SCAN", "program": "dft", "energy_above_hull_meV_per_atom": 63, "band_gap_eV": 2.49, "magnetic_order": "none"}, "notes_on_the_results": {"notes": ["The gap with spin–orbit coupling is HSE06's, less the 0.01 eV that the coupling takes from the gap in r²SCAN on this structure."]}, "run_times": {"this_property": ["HSE06 single point with band energies (6 atoms, 108 k-points, bands at 3 k-points): 9 s on 16 vCPUs (Intel Xeon).", "r²SCAN+SOC single point with band energies (6 atoms, 108 k-points, with a search for the band edges over many further k-points): 6 s on 16 vCPUs (AMD EPYC).", "Together these used 4.0 vCPU-minutes.", "Of these, the runs added for a study of the band edges with spin–orbit coupling (methods run: r²SCAN+SOC) used 96 vCPU-seconds.", "A calculation may also rest on runs that weren't added for it."]}}